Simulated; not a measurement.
{"material": "I4₁/amd HfSiO₄(101) on P4₂/mnm IrO₂(100)", "what": "A dielectric film's permittivity, and the inverse capacitance of its ideal interface, calculated in r²SCAN+rVV10", "check_against_measurements": "The interface capacitance from this method failed its check against measurements, so it is only an ideal, abrupt interface's and shouldn't be taken for a real device's. On six measured capacitors it did worse than guessing, being about 60 m²/F too low for two of amorphous Al₂O₃, for which sapphire stood in, and from 7 too low to 9 too high for the others. The permittivities were far better than guessing, but also missed the bars that were set beforehand: the static one through a few crystals with soft modes, and the electronic one narrowly.", "cell": {"method": "Both lattices are from r²SCAN+rVV10 in VASP, and the electrode is strained to fit the film. This is the pair's smallest fit, whose faces needn't be those that would grow. The learned potential PET-MAD, with D3's dispersion, relaxed 32 placings and chose the endings and how the two lie. r²SCAN+rVV10 in our DFT code then relaxed the stack to 0.01 eV/Å, within any symmetry that it nearly had, and with the electrode's last 3 Å held where that potential left it. The DFT runs have no spin. It wasn't searched for unstable modes, and nothing tests whether the two would react.", "film": {"bulk_lattice_lengths_A": [6.557, 6.557, 5.963], "atoms": 60, "thickness_between_outer_atoms_A": 20.9, "plane_at_the_interface_before_relaxing": "2 O and 1 Hf"}, "electrode": {"bulk_lattice_lengths_A": [4.47, 4.47, 3.159], "atoms": 36, "thickness_between_outer_atoms_A": 12.6, "plane_at_the_interface_before_relaxing": "2 O", "strain_in_the_plane": "+3.8% and −0.9%"}, "shortest_distance_across": "2.09 Å, from the electrode's O to the film's Hf"}, "definitions": "The permittivity is along the film's normal. For a film of thickness t, 1/C per area is t/(ε ε₀) plus this one interface's inverse capacitance, and a capacitor's other interface adds its own. t counts from where the film would begin if all its atoms had the density of its middle, and each Å by which that plane is moved into the film adds 11.29/ε m²/F. A negative value only means that the film acts thinner than t. The added oxide thickness is the same quantity in Å of SiO₂. The electrode's imperfect screening is included. A small part of that, the Fermi level's rise within its bands, was worked out from its levels outside the program. Here t counts from 0.73 Å above the electrode's highest atom. Our DFT code's own output counts t from the input's dielectric_boundary, midway between the two sides, and lacks that small part, so it prints another value.", "with_relaxed_ions": {"method": "r²SCAN+rVV10, on 5×5 k-points with 0.15 eV of Gaussian smearing. A charged sheet over the film draws in 3×10¹² electrons per cm², and the values come from a straight line through the potential's change in the film. The ions relax in its field, at 0 K, with the film free along its normal and in shear but clamped in its plane. Constant forces cancel those that the first relaxation left.", "program": "Our DFT code (PAW, 500 eV)", "known_error": "The permittivity was a median of 4% from measurements at room temperature, on 39 crystals, but four of the five measured above 30 came out 18 to 110% too high. The inverse capacitance failed its check, and in trials on about 40 stacks a thicker film, a tighter relaxation or an electrode's finer k-mesh moved it by up to 0.8 m²/F, but for one that then fell into another structure.", "errors_from_the_lines_bend_and_any_leak_alone": {"permittivity": 0.09, "inverse_capacitance_m2_per_F": 0.09}, "static_permittivity": 11.6, "inverse_interface_capacitance_m2_per_F": 1.8, "added_oxide_thickness_A": 0.6}, "with_frozen_ions": {"method": "r²SCAN+rVV10, on 5×5 k-points with 0.15 eV of Gaussian smearing. A charged sheet over the film draws in 3×10¹² electrons per cm², and the values come from a straight line through the potential's change in the film. The ions are frozen.", "program": "Our DFT code (PAW, 500 eV)", "known_error": "The permittivity was 5% too high on average, against 36 measured crystals. This inverse capacitance wasn't compared with measurements. A k-mesh twice as fine moved it by up to 0.3 m²/F on ten electrodes. VASP repeated it within 0.5 on five of the six stacks that had a value in both codes.", "errors_from_the_lines_bend_and_any_leak_alone": {"permittivity": 0.007, "inverse_capacitance_m2_per_F": 0.06}, "electronic_permittivity": 3.78, "inverse_interface_capacitance_m2_per_F": 2.2, "added_oxide_thickness_A": 0.7}, "bulk_crystal": {"method": "The dielectric response of the film's bulk crystal in r²SCAN+rVV10, along the film's normal, at 0 K and in a fixed cell", "program": "our DFT code", "known_error": "Against measurements, the electronic value was 5% too high on average (41 crystals). The static one was a median of 5% off (43), but up to 60% too high where a mode is soft, and over three times too high in rutile.", "pressure_at_this_lattice_GPa": 0.7, "static_permittivity": 11.4, "electronic_permittivity": 3.77}, "structure": {"about": "As relaxed above. The first 60 atoms are the film's.", "cell_in_the_plane_A": [[5.512, 0.0], [1.612, 5.271]], "symbols": "Hf O O O O Si Si O O O O Hf Hf O O O O Si Si O O O O Hf Hf O O O O Si Si O O O O Hf Hf O O O O Si Si O O O O Hf Hf O O O O Si Si O O O O Hf O Ir O O Ir O O Ir O O Ir O O Ir O O Ir O O Ir O O Ir O O Ir O O Ir O O Ir O O Ir O", "positions_A": "4.46 3.30 40.53; 3.09 4.74 40.70; 5.44 1.56 40.70; 2.84 2.09 40.23; 6.02 4.45 39.88; 0.23 0.17 39.95; 2.91 2.15 38.65; 4.25 3.14 38.51; 0.37 0.27 38.28; 1.65 2.73 37.84; 3.10 0.77 37.84; 5.77 4.27 37.55; 1.35 0.99 36.49; 5.43 2.50 36.13; 3.98 4.45 36.13; 6.75 4.99 35.88; 2.81 2.07 35.39; 4.11 3.04 35.36; 6.87 5.08 34.26; 1.05 0.77 34.23; 4.24 3.14 33.74; 3.95 0.35 33.48; 1.49 3.67 33.48; 2.50 1.84 33.16; 5.25 3.88 32.05; 2.19 0.11 31.74; 0.75 2.06 31.74; 3.50 2.59 31.45; 6.71 4.96 30.97; 0.89 0.65 30.95; 3.64 2.69 29.84; 4.94 3.65 29.82; 1.03 0.76 29.34; 2.34 3.24 29.05; 3.78 1.28 29.05; 6.40 4.73 28.74; 2.04 1.50 27.64; 6.10 3.00 27.31; 4.66 4.95 27.31; 0.29 0.21 27.05; 3.49 2.58 26.56; 4.79 3.54 26.52; 0.43 0.32 25.44; 1.74 1.28 25.44; 4.89 3.62 24.89; 4.64 0.86 24.65; 2.19 4.18 24.65; 3.17 2.34 24.31; 5.92 4.38 23.25; 2.83 0.56 23.06; 1.37 2.54 23.06; 4.06 3.00 22.30; 0.26 0.19 22.25; 1.57 1.16 22.24; 4.44 3.28 20.72; 5.73 4.24 21.09; 1.74 1.28 20.69; 3.36 4.13 19.76; 4.93 2.00 19.76; 0.09 0.06 20.12; 2.91 4.19 6.00; 6.99 5.17 6.95; 1.73 3.31 7.78; 0.94 0.69 8.31; 4.20 5.14 9.15; 5.84 4.31 9.99; 3.08 4.31 10.53; 6.95 5.14 11.37; 1.73 3.32 12.19; 0.93 0.68 12.75; 4.19 5.14 13.58; 5.85 4.33 14.38; 3.10 4.34 14.98; 6.93 5.12 15.79; 1.68 3.25 16.51; 0.83 0.61 17.28; 4.22 5.16 17.98; 6.04 4.47 18.63; 4.86 1.55 6.00; 3.43 2.53 6.95; 3.68 0.68 7.78; 4.51 3.33 8.31; 6.15 2.51 9.15; 2.27 1.68 9.99; 5.03 1.68 10.53; 3.39 2.50 11.37; 3.69 0.68 12.19; 4.49 3.32 12.75; 6.14 2.50 13.58; 2.30 1.70 14.38; 5.06 1.69 14.98; 3.39 2.50 15.79; 3.61 0.65 16.51; 4.48 3.31 17.21; 6.18 2.52 17.98; 2.38 1.76 18.55"}, "run_times": ["structure search with the learned potential PET-MAD and D3 (96 atoms): 293 s on 16 vCPUs (AMD EPYC).", "r²SCAN+rVV10 relaxation of the stack in our DFT code (96 atoms): 207 s on 16 vCPUs (AMD EPYC).", "r²SCAN+rVV10 gating of the stack with frozen ions in our DFT code (96 atoms): 285 s on 16 vCPUs (AMD EPYC).", "r²SCAN+rVV10 gating of the stack with relaxed ions in our DFT code (96 atoms): 1,053 s on 16 vCPUs (AMD EPYC).", "r²SCAN+rVV10 dielectric response of the bulk crystal in our DFT code (12 atoms): 65 s on 16 vCPUs (AMD EPYC)."]}